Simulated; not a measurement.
{"title": "On bare rutile TiO₂(110), one Ti atom takes 3 HCOO", "sort": "removal by an acid", "process": "A model of a step in thermal atomic layer etching. Materials and reagents are varied systematically, so this pair needn't be a known or workable etch.", "surface": "bare rutile TiO₂(110). The reacting atom is one of the top Ti atoms, chosen for its low coordination. It starts with 5 O as neighbours.", "notation": "Each energy is that of its equation's right side less the left, so it's negative where energy is released. What isn't in square brackets is a gas.", "series": [{"series": "On oxides, a metal atom takes 3 HCOO", "what_changes": "the surface", "here": "bare rutile TiO₂(110)"}, {"series": "On the (110) face of a rutile dioxide, a metal atom takes 3 HCOO", "what_changes": "the compound", "here": "TiO₂"}, {"series": "On bare rutile TiO₂(110), one Ti atom takes 3 of an anionic ligand", "what_changes": "the ligand", "here": "HCOO"}, {"series": "On bare rutile TiO₂(110), one Ti atom takes one HCOO after another", "what_changes": "their number", "here": 3}], "method": {"slab": "The slab was cut from the bulk crystal, with 3 trilayers, of which the lowest is held. Its back has split water, which stands in for the crystal below. For this record DFT relaxed all but the 54 held atoms of the slab's 126 (Ti₃₆H₁₂O₇₈), in a periodic cell of 10.97 by 10.97 Å at 72° (1.15 nm²) that is 30 Å high.", "dft": "Plane-wave PAW DFT in our DFT code, with a cutoff of 570 eV (around which the plane waves fade out), the Γ point alone, Gaussian smearing of 0.02 eV and a dipole correction. Each gas is one molecule in a box, at the same cutoff. Structures were converged on r²SCAN+rVV10's own forces, to 0.03 eV/Å unless a doubt says otherwise, by our optimiser, in which a learned potential only chooses the next point. Each energy is then a single point with a search for lower electronic states, magnetic ones included. The values in HSE06-D3(BJ), rev-vdW-DF2, RPBE and ωB97M-V are such single points on r²SCAN+rVV10's structures, and not those methods' own minima or saddles. RPBE has no dispersion term, so can put a state that dispersion binds, as it does a large adsorbed molecule, far too high.", "search": "Each changed surface was searched with the potential PET-MAD-S 1.6, learned from r²SCAN without spin, with D3(BJ) added, in 528 to 672 relaxations from random starts, short hot dynamics, ligands placed anew, hops of anions and hops of protons. Only forms in which every ligand is whole and bonded to the reacting atom, and no other metal atom has moved by over 1.6 Å, were counted. Those counts include a deeper search, from new starts and with more moves of anions, for the surface with 2 HCOO on its Ti atom and 2 H on its O atoms and the surface with 3 HCOO on its Ti atom and 3 H on its O atoms. Molecules' shapes and spins were searched with the learned potential OrbMol-v2. DFT relaxed the lowest one or few of each, and its own lowest is given. A lower form may exist."}, "known_errors": ["This sort missed our check against whether acetylacetone etches oxide powders continuously, a little or not at all, which tests only an order. Over 9 cases, the energy of an atom's whole removal from one flat face in r²SCAN+rVV10 put 7 of 20 like pairs (35%) in the measured order, where the mark was 75% and chance gives 50%. So these energies alone don't tell which oxides an acid etches. No other acid was tested. Split afterwards, 4 of 6 pairs of one valence were right, but only 3 of the other 14. The likely reason is that these energies lack the entropy of the gas that is used up, and so favour a metal that takes more ligands.", "A search with twice the effort and another seed led DFT to a form of one of the changed surfaces over 0.1 eV lower in 11 of 46 repeated cases (by up to 1.33 eV). Those repeats were made without any deeper search. On halides, slabs with 1.5 to 2.1 times the atoms changed 12 cases' energies by 0.076 eV on average (2.1% of their mean size), and by at most 0.22. VASP, on the same structures and where it found the same total moments, changed 26 cases' energies by 0.035 eV on average (1.3% of their mean size), and by at most 0.18. A finer k-mesh changed 24 cases' energies by 0.007 eV on average (0.2% of their mean size), and by at most 0.08.", "With two or more ligands on the atom, one search alone can miss a far lower form. ", "Molecules and crystals passed our check of the changes between like cases, against measured or tabulated enthalpies, which include the vibrations that these energies lack. r²SCAN+rVV10's mean errors, with their shares of the enthalpies' mean size, were 0.17 eV (5%) for 19 sublimations of halides, 0.10 eV (9%) for 13 gaseous dimers and adducts, 0.31 eV (33%) for 9 gas reactions that each exchange two to four F for Cl (half of it from InF₃ alone) and 0.33 eV (35%) for 4 reactions that form gaseous acetylacetonates. In the first two groups its values mostly lie above the enthalpies. On r²SCAN+rVV10's structures the four shares were 4, 8, 50 and 52% in HSE06-D3(BJ); 11, 10, 39 and 46% in rev-vdW-DF2; 43, 42, 41 and 53% in RPBE; 4, 5, 35 and 24% in ωB97M-V.", "Energies are electronic ones, extrapolated to no smearing, with no zero-point, thermal or entropy terms and no spin–orbit coupling. They hold for this slab and coverage, and the slab's size wasn't varied for this case.", "These are differences between minima. No barrier was calculated, nor any decomposition of the ligands, and each gas is the one written molecule, though some would condense or form larger ones."], "doubts": ["Some of these results are doubtful; see the notes after them."], "values": [{"quantity": "energy to take up the last ligand from its acid", "definition": "[the surface with 2 HCOO on its Ti atom and 2 H on its O atoms] + HCOOH → [the surface with 3 HCOO on its Ti atom and 3 H on its O atoms]", "eV": {"r²SCAN+rVV10": -0.69, "HSE06-D3(BJ)": -0.67, "rev-vdW-DF2": -0.52, "RPBE": -0.01, "ωB97M-V": -0.65}, "agreement": "The 4 methods with dispersion agree on the sign, and span 0.17 eV, or 25% of r²SCAN+rVV10's value."}], "notes": ["In the search for the surface with 2 HCOO on its Ti atom and 2 H on its O atoms, the learned potential met a form 1.18 eV below its own lowest, in which a ligand was no longer bonded to the reacting atom, and which DFT didn't calculate. That form was passed over, so the state may be metastable.", "In the search for the surface with 3 HCOO on its Ti atom and 3 H on its O atoms, the learned potential met a form 0.80 eV below its own lowest, in which a ligand was no longer bonded to the reacting atom, and which DFT didn't calculate. That form was passed over, so the state may be metastable.", "With 3 HCOO, the Ti atom has moved 2.0 Å from its site, and is already partly removed."], "states": {"about": "All of these are r²SCAN+rVV10's, unless a key names another method. An atom's number is its place in the cell, and a bonded neighbour is any atom within about 1.3 times the sum of the covalent radii. A slab's gap and edges are those of the whole thin slab at its k-points, surface states and underside included, so they aren't the material's own. The dipole is the whole cell's, and is positive where its positive end is on top. Numbers differ from state to state. Positions are those of the reacting atom, its ligands and their bonded neighbours, or of the atoms around a vacancy, with the vacuum along +z.", "each": [{"state": "the starting surface", "formula": "Ti₃₆H₁₂O₇₈", "bonded_neighbours_Å": {"Ti98": "O86 1.79, O110 1.94, O109 1.94, O119 1.94, O118 1.94"}, "bonds_that_tie_it_to_the_surface_Å": {"Ti98": [1.79, 1.94, 1.94, 1.94, 1.94]}, "bader_charges_e": {"Ti98": 2.33}, "gap_eV": {"r²SCAN+rVV10": 2.27, "HSE06-D3(BJ)": 3.43}, "band_edges_from_the_vacuum_eV": {"r²SCAN+rVV10": {"highest_filled": -7.53, "lowest_empty": -5.26}, "HSE06-D3(BJ)": {"highest_filled": -8.27, "lowest_empty": -4.84}}, "dipole_e_Å": -0.52, "positions_Å": "O86 2.40 1.74 12.84; Ti98 2.40 1.73 14.64; O109 0.49 1.84 14.97; O110 2.87 3.58 14.97; O118 1.93 -0.13 14.95; O119 4.31 1.62 14.95"}, {"state": "the surface with 2 HCOO on its Ti atom and 2 H on its O atoms", "formula": "Ti₃₆C₂H₁₆O₈₂", "other_starts_relaxed_by_dft_lie_higher_by_eV": [0.07, 0.16, 0.32], "bonded_neighbours_Å": {"Ti98": "O110 1.91, O118 1.91, O119 2.00, O109 2.01, O134 2.14, O129 2.15, O86 2.45", "H131": "O122 0.97", "H136": "O125 0.97"}, "bonds_that_tie_it_to_the_surface_Å": {"Ti98": [1.91, 1.91, 2.0, 2.01, 2.45]}, "ligands'_bonds_to_metal_atoms_Å": ["HCOO: O127–Ti97 2.07, O129–Ti98 2.15", "HCOO: O132–Ti99 2.07, O134–Ti98 2.14"], "rise_from_its_starting_place_Å": 0.66, "bader_charges_e": {"Ti98": 2.35, "O127": -1.24, "O129": -1.23, "O132": -1.24, "O134": -1.23, "sum over the ligands": -1.31}, "gap_eV": {"r²SCAN+rVV10": 2.25, "HSE06-D3(BJ)": 3.4}, "dipole_e_Å": 0.0}, {"state": "the surface with 3 HCOO on its Ti atom and 3 H on its O atoms", "formula": "Ti₃₆C₃H₁₈O₈₄", "other_starts_relaxed_by_dft_lie_higher_by_eV": [0.06, 0.06, 0.13], "bonded_neighbours_Å": {"Ti98": "O109 1.89, O122 1.89, O110 1.91, O133 1.95, O129 2.07, O137 2.09", "H139": "O125 1.03", "H140": "O118 0.98", "H141": "O126 0.97"}, "bonds_that_tie_it_to_the_surface_Å": {"Ti98": [1.89, 1.89, 1.91]}, "ligands'_bonds_to_metal_atoms_Å": ["HCOO: O127–Ti97 2.05, O129–Ti98 2.07", "HCOO: O133–Ti98 1.95", "HCOO: O135–Ti99 2.07, O137–Ti98 2.09"], "rise_from_its_starting_place_Å": 1.64, "bader_charges_e": {"Ti98": 2.36, "O127": -1.25, "O129": -1.23, "O131": -1.21, "O133": -1.22, "O135": -1.26, "O137": -1.24, "sum over the ligands": -1.99}, "gap_eV": {"r²SCAN+rVV10": 2.24, "HSE06-D3(BJ)": 3.4}, "band_edges_from_the_vacuum_eV": {"r²SCAN+rVV10": {"highest_filled": -6.93, "lowest_empty": -4.69}, "HSE06-D3(BJ)": {"highest_filled": -7.66, "lowest_empty": -4.26}}, "dipole_e_Å": -0.14, "positions_Å": "Ti97 0.00 0.02 14.82; Ti98 1.66 2.71 16.28; Ti99 4.69 3.37 14.83; O109 0.48 1.91 15.04; O110 2.80 3.61 15.03; O118 1.95 -0.26 14.72; O122 0.57 4.24 16.09; O125 4.38 -0.92 16.05; O126 6.75 0.81 16.14; O127 -0.11 0.05 16.86; C128 -0.18 0.93 17.76; O129 0.39 2.04 17.78; H130 -0.80 0.68 18.64; O131 3.95 -0.02 18.34; C132 3.12 0.87 18.13; O133 2.75 1.24 16.96; H134 2.65 1.39 18.98; O135 4.77 3.59 16.88; C136 3.94 3.95 17.77; O137 2.71 3.74 17.77; H138 4.35 4.48 18.64; H139 4.24 -0.59 17.02; H140 2.36 0.46 14.19; H141 6.29 1.36 16.79"}, {"state": "HCOOH", "formula": "CH₂O₂", "bonded_neighbours_Å": {"H1": "O2 0.97"}, "bader_charges_e": {"H1": 0.59, "O4": -1.21}}]}, "notes_on_the_results": {"doubts": ["Binding on this face swings with the number of layers. On the bare slab, split water is bound about 0.1 eV (8%) more strongly than the mean for six and seven layers, and NH₃ within 2% of it. The slab's highest filled level lies in its lower half, about 0.3 eV inside the upper half's gap."]}, "run_times": ["r²SCAN+rVV10 relaxation in our DFT code, with the learned potential PET-MAD choosing the steps, 9 runs (126 to 141 atoms): 56 to 132 s each on 16 vCPUs (AMD EPYC, Intel Xeon).", "r²SCAN+rVV10 single point in our DFT code, with a search for lower electronic states, 9 runs (126 to 141 atoms): 87 to 353 s each on 16 vCPUs (AMD EPYC, Intel Xeon).", "search for low forms with the learned potential PET-MAD and D3(BJ), 7 runs (129 to 141 atoms): 1,310 to 6,318 s each on 16 vCPUs (AMD EPYC, Intel Xeon).", "search for low forms with the learned potential PET-MAD and D3(BJ) (126 atoms): 2,694 s on 32 vCPUs (AMD EPYC).", "rev-vdW-DF2 single point in our DFT code, with a search for lower electronic states, 3 runs (126 to 141 atoms): 41 to 85 s each on 16 vCPUs (AMD EPYC, Intel Xeon).", "RPBE single point in our DFT code, with a search for lower electronic states, 3 runs (126 to 141 atoms): 26 to 77 s each on 16 vCPUs (AMD EPYC, AMD EPYC 9755).", "HSE06-D3(BJ) single point in our DFT code, with a search for lower electronic states (126 atoms): 19 s on one H200.", "ωB97M-V single point in our DFT code, with a search for lower electronic states (126 atoms): 35 s on one H100.", "HSE06-D3(BJ) single point in our DFT code, with a search for lower electronic states, 2 runs (136 to 141 atoms): 393 to 467 s each on 16 vCPUs (AMD EPYC, Intel Xeon).", "ωB97M-V single point in our DFT code, with a search for lower electronic states, 2 runs (136 to 141 atoms): 1,237 to 1,372 s each on 16 vCPUs (AMD EPYC).", "search for a molecule's low forms with the learned potential OrbMol-v2 (5 atoms): 11 s on 8 vCPUs (AMD EPYC).", "r²SCAN+rVV10 relaxation of a molecule in our DFT code, with the learned potential OrbMol-v2 choosing the steps (5 atoms): 16 s on 16 vCPUs (AMD EPYC).", "r²SCAN+rVV10 single point of a molecule in our DFT code, with a search for lower electronic states (5 atoms): 40 s on 8 vCPUs (AMD EPYC).", "rev-vdW-DF2 single point of a molecule in our DFT code, with a search for lower electronic states (5 atoms): 21 s on 8 vCPUs (AMD EPYC).", "RPBE single point of a molecule in our DFT code, with a search for lower electronic states (5 atoms): 13 s on 8 vCPUs (AMD EPYC).", "HSE06-D3(BJ) single point of a molecule in our DFT code, with a search for lower electronic states (5 atoms): 28 s on 8 vCPUs (AMD EPYC).", "ωB97M-V single point of a molecule in our DFT code, with a search for lower electronic states (5 atoms): 72 s on 8 vCPUs (AMD EPYC)."]}